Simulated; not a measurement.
{"formula": "CuMnSbO6", "space_group": "P4_2nm", "property": "Mössbauer parameters", "of": {"nucleus": "121Sb"}, "method": {"name": "r²SCAN", "program": "dft", "known_error": "In our tests its isomer shifts missed 16 measured ones by 0.5 mm/s on average, and its quadrupole couplings missed 83 measured ones of various elements, three of them Sb's, by 10% in the median."}, "notes": ["Those differ slightly, which adds to the error of any difference between the runs, and can by itself fail a check.", "The parameters are for atoms at rest. Velocities are for the γ ray of 37.13 keV. They are calculated without the U, on the structure and in the magnetic order that r²SCAN+U gave. The coupling is eQVzz, for the ground level's tabulated quadrupole moment Q of −543 mb (Stone, IAEA, INDC(NDS)-0833, 2021).", "The hyperfine field rests on the calculated magnetic order, leaves out its orbital and dipolar parts, and isn't given as a value. At Sb in Pd₂MnSb it was 15% too large (Phys. Rev. C 13, OSTI 7362589).", "The isomer shift is against InSb, from the density at the nucleus by a straight line that is fitted to the measured shifts of 16 sites. In our tests that line put InSb itself at +0.47 mm/s, and not at zero. How well it ranks similar crystals hasn't been tested.", "Spin–orbit coupling is left out, which can move the gradients at and beside Sb. In our tests it moved some heavy elements' by next to nothing, and Bi's in Bi₂Se₃ by over half.", "The gradients are those of the magnetic state, whose order, uneven filling of the orbitals or slight distortion can give a site a gradient or an asymmetry that the structure's symmetry forbids.", "The remaining notes are on the crystal's structure and ground state.", "In our tests on ten oxides and oxychlorides of divalent Cu, the gap in r²SCAN with a U missed measured ones by 0.4 eV on average, and was from 1.0 too narrow to 0.4 too wide.", "r²SCAN+U can choose the wrong magnetic order, or give one to a crystal that really has none.", "Where Cu is beyond divalent, the gap and the moments can be false: r²SCAN with a U gave both to LaCuO₃, whose films are paramagnetic metals (Wang et al., arXiv:2504.07369, 2025)."], "caution": "The crystal's structure or ground state is in some doubt; see the notes after the results.", "values": {"sites": {"Sb": {"isomer_shift_mm_per_s": 7.98, "quadrupole_coupling_mm_per_s": 2.48, "Vzz_1e21_V_per_m2": -5.66, "asymmetry": 0.16, "Vzz_axis": "along c", "contact_hyperfine_field_T": null}}}, "structure": {"cell": {"a": 4.518, "c": 8.989}, "sites": [["Cu", "2a", 0, 0, 0], ["Mn", "2a", 0, 0, 0.332], ["Sb", "2a", 0, 0, 0.6674], ["O", "4c", 0.1894, 0.1894, 0.1717], ["O", "4c", 0.1918, 0.1918, 0.495], ["O", "4c", 0.2014, 0.2014, 0.8332]], "relaxed_in": "r²SCAN+U (U = 3 eV on Cu and 1.7 eV on Mn)", "starting_structure": "a calculated one from the Alexandria database"}, "ground_state": {"method": "r²SCAN+U", "program": "dft", "energy_above_hull_meV_per_atom": 61, "magnetic_order": "antiferromagnetic"}, "notes_on_the_results": {"notes": ["At Sb the calculation gives a contact hyperfine field of size 8.8 T.", "By Löwdin's projections, Sb's valence shell holds 0.98 s and 1.74 p electrons, of which the p orbital along the axis of Vzz holds 0.58 electrons, and the two across it 0.58 each on average. These counts move charge from anions to cations, so they compare only between sites with like neighbours, and to about 0.03 electron. In our tests an imbalance of under 0.2 electron followed the gradient poorly. In a few test crystals an s electron was worth about −19 mm/s of shift, and a p electron +1.", "The remaining notes are on the crystal's structure and ground state.", "In its magnetic order, a distortion shifts atoms by up to 0.02 Å, which is averaged out in the structure that is given."]}, "run_times": {"this_property": ["r²SCAN single point, 2 runs (36 atoms, spin-polarised): 23 s (32 k-points) and 74 s (112 k-points) on 16 vCPUs (AMD EPYC).", "r²SCAN single point with electric field gradients (36 atoms, 112 k-points, spin-polarised): 72 s on 16 vCPUs (AMD EPYC).", "r²SCAN single point (36 atoms, 112 k-points, spin-polarised): 89 s on 16 vCPUs (AMD EPYC).", "Together these used 69 vCPU-minutes."]}}